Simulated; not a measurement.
{"formula": "LiFe(AsO4)(OH)", "space_group": "P-1", "property": "orbital make-up of the electronic states", "method": {"name": "r²SCAN+U (U = 2.5 eV on Fe), with Löwdin's projections of the states", "program": "our DFT code", "known_error": "In our tests on eleven compounds of Cr to Ni, VASP's U, which acts on other orbitals than our DFT code's, gave the d states 1 to 9 points more of the valence edge, in one made the lowest empty state another band's, and moved the d states' centre up by up to 0.4 eV and the anion's p down by up to 0.6 in the five where those were compared, while another choice of orbitals often changes a share by 10 to 60% of itself."}, "notes": ["Our DFT code projects the states on free atoms' orbitals, made orthogonal by Löwdin's method, and our own script averages over energy, so counts and shares are approximate.", "A shell's centre is the mean energy of the middle 80% of its filled states, over all its element's atoms, and its marks are the means around their 10% and 90% points. Its count includes its share of the bonds, so a formally empty shell has one too.", "What a shell has below the lowest energy that is counted, as in the 2s bands of N, O and F, is left out, so its count can be short.", "Energies are from the valence-band top, and states are counted down to −12 eV, or −17 for As 4s. A shell may have gaps between its marks, so its centre is a mean and needn't be a level. Weight in a distant band can pull a mark far out, and the centre too.", "The U lowers the filled states of the shell that it acts on and raises the empty ones, so these figures depend on its size.", "The shares of the highest filled and the lowest empty state are means over any states that are degenerate with them. Those within 0.3 eV can differ, since a flatter band nearby can outweigh that state.", "The rest of the states lies in shells that aren't named, such as most elements' outer s, or in no orbital, as between the atoms. Most metals' empty p shells aren't projected on, so their neighbours' counts and shares take in part of that weight.", "The remaining notes are on the crystal's structure and ground state.", "In our tests on oxides, the gap in r²SCAN with a U missed measured ones by 0.5 eV on average, and was about as often too wide as too narrow.", "r²SCAN+U can choose the wrong magnetic order, or give one to a crystal that really has none."], "values": {"filled_shells": {"Fe 3d": {"electrons_per_atom": 5.6, "centre_eV": -5.51, "lower_mark_eV": -6.9, "upper_mark_eV": -1.6}, "H 1s": {"electrons_per_atom": 0.3, "centre_eV": -5.47, "lower_mark_eV": -6.9, "upper_mark_eV": -3.8}, "As 4s": {"electrons_per_atom": 0.5, "centre_eV": -8.59, "lower_mark_eV": -9.0, "upper_mark_eV": -6.2}, "As 4p": {"electrons_per_atom": 1.2, "centre_eV": -4.71, "lower_mark_eV": -6.3, "upper_mark_eV": -2.4}, "O 2p": {"electrons_per_atom": 5.1, "centre_eV": -2.58, "lower_mark_eV": -6.1, "upper_mark_eV": -0.6}}, "shares_within_0.3_eV_of_the_valence_band_top_percent": {"O 2p": 83, "Fe 3d": 14, "the rest": 3}, "shares_within_0.3_eV_of_the_conduction_band_bottom_percent": {"Fe 3d": 91, "O 2p": 7, "As 4p": 1, "the rest": 1}, "shares_of_the_highest_filled_state_percent": {"O 2p": 80, "Fe 3d": 17, "the rest": 3}, "shares_of_the_lowest_empty_state_percent": {"Fe 3d": 91, "O 2p": 4, "As 4s": 2, "As 4p": 1, "the rest": 2}}, "structure": {"cell": {"a": 5.272, "b": 5.504, "c": 7.42, "alpha": 110.63, "beta": 105.22, "gamma": 98.15}, "sites": [["Li", "2i", 0.0682, 0.4422, 0.8199], ["Fe", "1a", 0, 0, 0], ["Fe", "1h", 0.5, 0.5, 0.5], ["H", "2i", 0.0084, 0.2757, 0.3527], ["As", "2i", 0.4501, 0.1346, 0.7672], ["O", "2i", 0.1242, 0.3153, 0.2781], ["O", "2i", 0.2084, 0.7647, 0.1124], ["O", "2i", 0.3023, 0.1752, 0.9477], ["O", "2i", 0.3383, 0.8164, 0.589], ["O", "2i", 0.3399, 0.3489, 0.6674]], "relaxed_in": "r²SCAN+U (U = 2.5 eV on Fe)", "starting_structure": "a measured one from the Crystallography Open Database"}, "ground_state": {"method": "r²SCAN+U", "program": "our DFT code", "energy_above_hull_meV_per_atom": 0, "magnetic_order": "antiferromagnetic"}, "run_times": {"this_property": ["Our DFT code, r²SCAN+U single point with density of states (36 atoms, 48 k-points, 567-point k-mesh for the density of states, spin-polarised): 5.5 min on 16 vCPUs (AMD EPYC)."]}}